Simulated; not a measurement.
{"material": "Pb(001) on VB(101) (CrB structure)", "family": "metal films on borides", "design": {"metal": "Pb(001)", "substrate": "VB(101)"}, "interface": "Pb(001) on VB(101) (CrB structure)", "metal_structure": "fcc", "model": "A clean film on a clean face, at 0 K. It is strained to a common cell with at least six of its atoms to a layer, and never to a smaller one or a multiple of that, even where the two lattices match, so it usually meets the face at many different sites. The work of adhesion is the work to part them, or twice the metal's surface energy if that is less. The contact angle follows from it by the Young–Dupré equation.", "method": "r²SCAN+rVV10 with PAW at 450 eV, in the DFT code. The learned potential PET-MAD searched for the face's reconstruction and the film's placing, and DFT relaxed the lowest that it found, with the ceramic's lower half held and the film's outer layers rigid. There is no dipole correction. Each material's crystal and surface energy, and an insulator's band edges, were calculated once beforehand, and aren't among this design's timed runs.", "check_against_measurements": {"summary": "The work of adhesion was compared with published wetting, mostly read at second hand (Samsonov 1973, Passerone 2006 and 2007, and others). Nearly all is of liquid drops, whose works were divided by 0.78, the median ratio of the liquids' measured tensions to the calculated surface energies. On 18 pairs, changes were 1.21 J/m² off, against 1.36 for predicting none. All 18 were calculated to wet fully, though 13 were measured at over 90°, perhaps on oxidised faces. Each value is then twice the metal's surface energy, whatever the substrate. With one disputed pair, Cu on TiB₂, the method is no better than predicting no change. The height is unchecked. Those pairs are all on TiB₂, ZrB₂ and HfB₂, so the other borides are unchecked, as are films of Sb, Bi and compounds.", "properties": {"work of adhesion": {"bar": "missed, with an error in a change of 1.21 J/m² where at most 0.45 was allowed, and 55% of signs right where 80% were needed", "least_change_taken_as_resolved": "1.3 J/m²"}}}, "warnings": ["To fit the cell, the film is strained by over 7% in one direction, far more than a thick film would hold. The work to part is that strained film's, while the metal's surface energy, which sets the contact angle and caps the work of adhesion, is the unstrained one."], "caution": "Some of these results are doubtful; see the notes after them.", "work_of_adhesion_J_per_m2": 0.93, "work_to_part_J_per_m2": 1.6, "work_to_part_before_sides_relax_J_per_m2": 2.08, "work_to_part_by_PET_MAD_J_per_m2": 1.37, "given_back_as_sides_relax_J_per_m2": {"film": 0.44, "ceramic": 0.04}, "contact_angle_degrees": 0, "metal_surface_energy_J_per_m2": 0.47, "ceramic_surface_energy_mean_of_both_faces_J_per_m2": 3.91, "first_layer_above_highest_ceramic_atom_angstrom": 2.03, "first_layer_to_nearest_ceramic_atom": {"Pb–V": {"least_angstrom": 2.78, "mean_angstrom": 2.97, "film_atoms": 8, "film_atoms_near_the_least": 7, "near_means_within_angstrom": 0.35}, "Pb–B": {"least_angstrom": 2.38, "mean_angstrom": 2.52, "film_atoms": 8, "film_atoms_near_the_least": 8, "near_means_within_angstrom": 0.35}}, "in_the_top_angstrom_of_a_cell_of_the_bare_face": "4 B and 2 V", "area_angstrom2": 101.4, "film_principal_strains": [0.0822, -0.0456], "angle_as_laid_between_film_shortest_in_plane_bond_and_face_shortest_repeat_degrees": 32.2, "k_mesh": [3, 2, 1], "crystals": ["VB is indexed in Cmcm, with a = 3.025 Å, b = 7.993 Å, c = 2.954 Å, as DFT relaxed it. It started from the Crystallography Open Database's entry 2107291, which PET-MAD relaxed first."], "structure_relaxed_by_PET_MAD": {"cell_angstrom": [[0.0, 7.993, 0.0], [-12.685, 0.0, 0.0], [0.0, 0.0, 28.207]], "elements": ["V", "V", "V", "V", "V", "V", "B", "B", "B", "B", "B", "B", "V", "V", "V", "V", "V", "V", "B", "B", "B", "B", "B", "B", "V", "V", "V", "V", "V", "V", "B", "B", "B", "B", "B", "B", "V", "V", "V", "V", "V", "V", "B", "B", "B", "B", "B", "B", "V", "V", "V", "B", "B", "B", "V", "V", "V", "B", "B", "B", "V", "V", "V", "V", "V", "V", "B", "B", "B", "B", "B", "B", "V", "V", "V", "V", "V", "V", "B", "B", "B", "B", "B", "B", "V", "V", "V", "V", "V", "V", "B", "B", "B", "B", "B", "B", "Pb", "Pb", "Pb", "Pb", "Pb", "Pb", "Pb", "Pb", "Pb", "Pb", "Pb", "Pb", "Pb", "Pb", "Pb", "Pb", "Pb", "Pb", "Pb", "Pb", "Pb", "Pb", "Pb", "Pb", "Pb", "Pb", "Pb", "Pb", "Pb", "Pb", "Pb", "Pb"], "positions_angstrom": [[-7.904, 5.207, 5.536], [-3.676, 5.207, 5.536], [-12.132, 5.207, 5.536], [-5.79, 6.782, 5.536], [-1.561, 6.782, 5.536], [-10.018, 6.782, 5.536], [-7.862, 7.44, 5.5], [-3.634, 7.44, 5.5], [-12.09, 7.44, 5.5], [-5.748, 4.549, 5.5], [-1.52, 4.549, 5.5], [-9.977, 4.549, 5.5], [-6.819, 1.156, 6.544], [-2.591, 1.156, 6.544], [-11.048, 1.156, 6.544], [-4.705, 2.84, 6.545], [-0.477, 2.84, 6.545], [-8.934, 2.84, 6.545], [-6.813, 3.463, 6.384], [-2.584, 3.463, 6.384], [-11.041, 3.463, 6.384], [-4.698, 0.533, 6.384], [-0.47, 0.533, 6.384], [-8.927, 0.533, 6.384], [-5.725, 5.187, 7.592], [-1.497, 5.187, 7.592], [-9.954, 5.187, 7.592], [-7.839, 6.803, 7.592], [-3.611, 6.803, 7.592], [-12.068, 6.803, 7.592], [-5.718, 7.508, 7.57], [-1.49, 7.508, 7.57], [-9.947, 7.508, 7.57], [-7.833, 4.482, 7.57], [-3.604, 4.482, 7.57], [-12.061, 4.482, 7.57], [-4.645, 1.181, 8.627], [-0.416, 1.181, 8.627], [-8.873, 1.181, 8.627], [-6.759, 2.816, 8.627], [-2.53, 2.816, 8.627], [-10.987, 2.816, 8.627], [-4.645, 3.495, 8.627], [-0.416, 3.495, 8.627], [-8.873, 3.495, 8.627], [-6.759, 0.502, 8.627], [-2.53, 0.502, 8.627], [-10.987, 0.502, 8.627], [-7.79, 5.18, 9.712], [-3.561, 5.179, 9.709], [-12.017, 5.181, 9.714], [-7.786, 7.492, 9.711], [-3.558, 7.493, 9.704], [-12.015, 7.491, 9.706], [-5.672, 6.815, 9.716], [-1.445, 6.811, 9.712], [-9.9, 6.815, 9.72], [-5.674, 4.496, 9.696], [-1.447, 4.5, 9.7], [-9.9, 4.504, 9.708], [-6.701, 1.189, 10.752], [-2.473, 1.189, 10.738], [-10.932, 1.191, 10.746], [-4.585, 2.809, 10.749], [-0.363, 2.812, 10.738], [-8.818, 2.81, 10.741], [-6.711, 3.495, 10.752], [-2.483, 3.499, 10.752], [-10.938, 3.499, 10.753], [-4.593, 0.502, 10.767], [-0.367, 0.496, 10.756], [-8.818, 0.504, 10.769], [-5.626, 5.153, 11.754], [-1.396, 5.156, 11.783], [-9.863, 5.166, 11.814], [-7.731, 6.834, 11.819], [-3.507, 6.832, 11.788], [-11.959, 6.836, 11.803], [-5.624, 7.502, 11.886], [-1.393, 7.479, 11.892], [-9.855, 7.514, 11.871], [-7.732, 4.509, 11.878], [-3.497, 4.513, 11.894], [-11.974, 4.489, 11.872], [-4.534, 1.202, 12.862], [-0.313, 1.206, 12.828], [-8.766, 1.23, 12.851], [-6.64, 2.818, 12.849], [-2.43, 2.795, 12.833], [-10.877, 2.816, 12.823], [-4.558, 3.481, 12.812], [-0.339, 3.414, 12.817], [-8.776, 3.462, 12.783], [-6.664, 0.562, 12.837], [-2.438, 0.546, 12.787], [-10.905, 0.56, 12.831], [-6.681, 9.141, 15.394], [-5.392, 6.435, 14.279], [-4.005, 11.265, 15.284], [-11.347, 9.41, 15.304], [-9.431, 6.807, 14.37], [-8.769, 11.641, 15.205], [-14.922, 8.477, 15.208], [-12.503, 13.231, 14.42], [-6.04, 11.876, 17.774], [-4.501, 8.696, 17.866], [-2.88, 5.74, 17.58], [-11.09, 12.607, 17.625], [-9.281, 9.622, 17.896], [-8.046, 6.521, 17.59], [-14.024, 10.743, 17.698], [-12.5, 7.614, 17.807], [-6.936, 9.19, 20.23], [-5.351, 6.193, 20.23], [-3.765, 11.188, 20.23], [-11.693, 10.189, 20.23], [-10.108, 7.192, 20.23], [-8.522, 12.188, 20.23], [-14.865, 8.191, 20.23], [-13.279, 13.187, 20.23], [-6.144, 11.688, 22.707], [-4.558, 8.691, 22.707], [-2.972, 5.693, 22.707], [-10.9, 12.687, 22.707], [-9.315, 9.69, 22.707], [-7.729, 6.692, 22.707], [-14.072, 10.689, 22.707], [-12.486, 7.691, 22.707]]}, "structure_relaxed_by_DFT": {"cell_angstrom": [[0.0, 7.993, 0.0], [-12.685, 0.0, 0.0], [0.0, 0.0, 28.207]], "elements": ["V", "V", "V", "V", "V", "V", "B", "B", "B", "B", "B", "B", "V", "V", "V", "V", "V", "V", "B", "B", "B", "B", "B", "B", "V", "V", "V", "V", "V", "V", "B", "B", "B", "B", "B", "B", "V", "V", "V", "V", "V", "V", "B", "B", "B", "B", "B", "B", "V", "V", "V", "B", "B", "B", "V", "V", "V", "B", "B", "B", "V", "V", "V", "V", "V", "V", "B", "B", "B", "B", "B", "B", "V", "V", "V", "V", "V", "V", "B", "B", "B", "B", "B", "B", "V", "V", "V", "V", "V", "V", "B", "B", "B", "B", "B", "B", "Pb", "Pb", "Pb", "Pb", "Pb", "Pb", "Pb", "Pb", "Pb", "Pb", "Pb", "Pb", "Pb", "Pb", "Pb", "Pb", "Pb", "Pb", "Pb", "Pb", "Pb", "Pb", "Pb", "Pb", "Pb", "Pb", "Pb", "Pb", "Pb", "Pb", "Pb", "Pb"], "positions_angstrom": [[-7.904, 5.207, 5.536], [-3.676, 5.207, 5.536], [-12.132, 5.207, 5.536], [-5.79, 6.782, 5.536], [-1.561, 6.782, 5.536], [-10.018, 6.782, 5.536], [-7.862, 7.44, 5.5], [-3.634, 7.44, 5.5], [-12.09, 7.44, 5.5], [-5.748, 4.549, 5.5], [-1.52, 4.549, 5.5], [-9.977, 4.549, 5.5], [-6.819, 1.156, 6.544], [-2.591, 1.156, 6.544], [-11.048, 1.156, 6.544], [-4.705, 2.84, 6.545], [-0.477, 2.84, 6.545], [-8.934, 2.84, 6.545], [-6.813, 3.463, 6.384], [-2.584, 3.463, 6.384], [-11.041, 3.463, 6.384], [-4.698, 0.533, 6.384], [-0.47, 0.533, 6.384], [-8.927, 0.533, 6.384], [-5.725, 5.187, 7.592], [-1.497, 5.187, 7.592], [-9.954, 5.187, 7.592], [-7.839, 6.803, 7.592], [-3.611, 6.803, 7.592], [-12.068, 6.803, 7.592], [-5.718, 7.508, 7.57], [-1.49, 7.508, 7.57], [-9.947, 7.508, 7.57], [-7.833, 4.482, 7.57], [-3.604, 4.482, 7.57], [-12.061, 4.482, 7.57], [-4.645, 1.181, 8.627], [-0.416, 1.181, 8.627], [-8.873, 1.181, 8.627], [-6.759, 2.816, 8.627], [-2.53, 2.816, 8.627], [-10.987, 2.816, 8.627], [-4.645, 3.495, 8.627], [-0.416, 3.495, 8.627], [-8.873, 3.495, 8.627], [-6.759, 0.502, 8.627], [-2.53, 0.502, 8.627], [-10.987, 0.502, 8.627], [-7.793, 5.171, 9.707], [-3.561, 5.174, 9.707], [-12.019, 5.175, 9.709], [-7.788, 7.493, 9.707], [-3.561, 7.499, 9.702], [-12.018, 7.496, 9.704], [-5.675, 6.818, 9.71], [-1.449, 6.818, 9.704], [-9.903, 6.816, 9.705], [-5.676, 4.49, 9.694], [-1.45, 4.496, 9.696], [-9.903, 4.498, 9.705], [-6.704, 1.196, 10.726], [-2.48, 1.2, 10.716], [-10.935, 1.196, 10.722], [-4.592, 2.802, 10.727], [-0.368, 2.812, 10.725], [-8.822, 2.801, 10.714], [-6.715, 3.495, 10.75], [-2.488, 3.506, 10.751], [-10.939, 3.497, 10.744], [-4.597, 0.503, 10.754], [-0.372, 0.496, 10.751], [-8.825, 0.501, 10.748], [-5.63, 5.145, 11.759], [-1.398, 5.157, 11.776], [-9.865, 5.154, 11.803], [-7.738, 6.836, 11.799], [-3.517, 6.834, 11.783], [-11.972, 6.836, 11.793], [-5.632, 7.496, 11.886], [-1.404, 7.465, 11.891], [-9.862, 7.499, 11.853], [-7.737, 4.52, 11.893], [-3.499, 4.529, 11.916], [-11.967, 4.496, 11.878], [-4.538, 1.204, 12.836], [-0.321, 1.188, 12.828], [-8.774, 1.219, 12.82], [-6.658, 2.828, 12.838], [-2.431, 2.803, 12.827], [-10.89, 2.81, 12.812], [-4.571, 3.468, 12.796], [-0.333, 3.406, 12.816], [-8.782, 3.443, 12.758], [-6.675, 0.573, 12.808], [-2.449, 0.553, 12.764], [-10.909, 0.551, 12.8], [-6.678, 9.122, 15.286], [-5.483, 6.369, 14.246], [-3.936, 11.215, 15.213], [-11.338, 9.376, 15.206], [-9.429, 6.764, 14.292], [-8.803, 11.581, 15.137], [-14.921, 8.344, 15.145], [-12.485, 13.28, 14.384], [-5.926, 11.991, 17.578], [-4.394, 8.858, 17.68], [-3.026, 5.717, 17.536], [-11.021, 12.67, 17.518], [-9.324, 9.582, 17.808], [-8.092, 6.456, 17.468], [-14.064, 10.763, 17.58], [-12.45, 7.665, 17.734], [-6.918, 9.203, 20.088], [-5.332, 6.206, 20.088], [-3.747, 11.202, 20.088], [-11.675, 10.203, 20.088], [-10.089, 7.205, 20.088], [-8.504, 12.201, 20.088], [-14.846, 8.204, 20.088], [-13.26, 13.2, 20.088], [-6.125, 11.701, 22.565], [-4.54, 8.704, 22.565], [-2.954, 5.706, 22.565], [-10.882, 12.701, 22.565], [-9.296, 9.703, 22.565], [-7.711, 6.706, 22.565], [-14.053, 10.702, 22.565], [-12.468, 7.705, 22.565]]}, "work_of_adhesion_is_capped": "The calculated work to part is larger than the metal's own work of cohesion, so the work of adhesion is the latter. The work to part is the interface's, and a margin of under about 0.1 J/m² doesn't settle which would break first.", "notes_on_the_results": {"warnings": ["The first layer's atoms have moved sideways against one another by 0.5 Å in rms, so that layer has turned or rearranged under the rest of the film, and the results are for that structure. In PET-MAD this placing takes 1.37 J/m² to part, against a median of 1.35 for all 16."]}, "run_times": ["search of a film's placings with PET-MAD (128 atoms): 100 s on 16 vCPUs (AMD EPYC).", "r²SCAN+rVV10 relaxation of a slab, 5 runs (32 to 128 atoms): 43 to 561 s each on 16 vCPUs (Intel Xeon)."]}